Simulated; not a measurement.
{"formula": "LuPd2Si", "space_group": "Pnma", "property": "plasma frequency and Fermi velocity", "method": {"name": "r²SCAN", "program": "The DFT code and BoltzTraP2 26.3.1", "known_error": "In our tests on 28 metals, its plasma frequencies missed the measured ones by 13% in the median and were mostly too high, most of all in the magnets Fe and FeSn, at 1.7 and 2.6 times the measured."}, "notes": ["BoltzTraP2 interpolated the bands from 882 irreducible k-points. The sums over the Fermi surface are at 300 K, without spin–orbit coupling. The plasma frequency is Drude's, unscreened. All electrons are taken to have one mean free path λ, which isn't calculated. Correlations that make electrons heavier are left out."], "structure": {"cell": {"a": 7.158, "b": 6.956, "c": 5.424}, "sites": [["Lu", "4c", 0.0261, 0.25, 0.1393], ["Pd", "8d", 0.1795, 0.0518, 0.5939], ["Si", "4c", 0.3784, 0.25, 0.862]], "relaxed_in": "r²SCAN", "starting_structure": "a calculated one from the Materials Project"}, "values": {"plasma_frequency_eV": 2.66, "rms_fermi_velocity_1e5_m_per_s": 3.92, "resistivity_times_mean_free_path_1e-16_ohm_m2": 29.3, "lowest_plasma_frequency_eV": 2.2, "highest_plasma_frequency_eV": 3.31, "resistivity_times_mean_free_path_along_best_axis_1e-16_ohm_m2": 19.3, "resistivity_times_mean_free_path_along_worst_axis_1e-16_ohm_m2": 43.4}, "ground_state": {"method": "r²SCAN", "program": "dft", "energy_above_hull_meV_per_atom": 0, "magnetic_order": "none"}, "notes_on_the_results": {"notes": ["The plasma frequency is 3.31 eV along b, 2.32 along a and 2.20 along c, with a root mean square of 2.66. On their own k-mesh, these sums have 0.30 states per eV and atom at the Fermi level.", "The resistivity times λ is 19.3 × 10⁻¹⁶ Ω m² along b, 36.4 along a and 43.4 along c, with a harmonic mean of 29.3."]}, "run_times": {"this_property": ["r²SCAN single point with band energies, 8 runs (16 atoms, 160 k-points): from 17 s (bands at 60 k-points) to 44 s (bands at 320 k-points) on 16 vCPUs (AMD EPYC), summing to 4.3 min.", "BoltzTraP2, band interpolation and Boltzmann transport, 4 runs (16 atoms): from 3 s (6 bands, 60 irreducible k-points) to 8 s (8 bands, 882 irreducible k-points) on 4 vCPUs (AMD EPYC), summing to 18 s.", "Together these used 71 vCPU-minutes."]}}